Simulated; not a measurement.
{"formula": "CeN", "space_group": "Fm-3m", "property": "relaxed structure and ground state", "method": {"name": "PBE", "program": "VASP 6.6.1", "in_general": "The crystal is relaxed with density functional theory in VASP, a plane-wave PAW code, using PBE, a GGA functional, with spin. DFT starts from a learned potential's guess (PET-MAD or PET-OMat) where that lies near the starting structure, and from the starting structure too where the guess goes far. A few collinear magnetic orders are tried wherever a moment survives, and the relaxation keeps the starting symmetry unless such an order lowers it. All this is at 0 K, for perfectly ordered crystals, without zero-point energy, spin–orbit coupling, a Hubbard U or long-range dispersion forces. VASP gives the energies, forces and stresses, and our own optimiser moves the atoms and the cell, with the stress corrected for the finite cutoff."}, "notes": ["Ce's 4f electrons are in the valence. Functionals often place such levels poorly, and we haven't tested PBE on them."], "structure": {"cell": {"a": 5.057}, "sites": [["Ce", "4a", 0, 0, 0], ["N", "4b", 0.5, 0.5, 0.5]], "relaxed_in": "PBE", "starting_structure": "a measured one from the Crystallography Open Database", "before_relaxation": {"space_group": "Fm-3m", "cell": {"a": 5.011}, "sites": [["Ce", "4a", 0, 0, 0], ["N", "4b", 0.5, 0.5, 0.5]]}}, "values": {"volume_Å3_per_atom": 16.16, "density_g_per_cm3": 7.92, "formation_energy_eV_per_atom": -1.467, "band_gap_eV": 0.0, "magnetic_order": "ferromagnetic", "net_spin_moment_μB_per_formula_unit": 0.37, "largest_atomic_spin_moment_μB": 0.3}, "measured": ["Measured at an unlisted temperature: a = 5.011 Å (Wyckoff, Crystal Structures, volume 1, 1963; COD 9008612). The relaxed volume is 2.8% larger."], "notes_on_the_results": {"notes": ["Relaxed CeN: space group Fm-3m, 2 atoms in the primitive cell, 16.16 Å³ per atom, 7.92 g/cm³", "Neighbours: Ce has 6 N at 2.53 Å and 12 Ce at 3.58 Å [CeN₆ octahedron]. N has 6 Ce at 2.53 Å.", "Formation energy: −1.467 eV per atom, from fcc Ce (space group Fm-3m) and N₂ molecules.", "Magnetism: undecided, since the lowest states are too close to rank with confidence. One has no moments, and the results here are for another, which is ferromagnetic, with a net moment of 0.37 μB per formula unit (μ₀M = 0.132 T). The pairs that N bridges at over 140° are Ce–N–Ce at 5.06 Å (180°). The moments within atomic spheres, whose radii are about 0.4 of each atom's shortest bond and so grow with it, are Ce 0.30 μB. DFT often gives a metal weak moments that the real one lacks, so these may not be real.", "This is the lowest state found from 12 collinear starts. On the structure relaxed from parallel spins, rougher runs with fewer k-points give the states these energies in meV per Ce: parallel, 0; no moments, +3.9. With each relaxed and with the full k-points, the best other state lies 3.3 meV per Ce higher.", "Band gap (PBE): none, so it is a metal. The density of states at the Fermi level, averaged over about 0.1 eV, is 1.23 per eV per atom. Its spin polarisation is 19%, in favour of the majority spin."]}, "run_times": {"this_calculation": ["VASP, PBE single point, 18 runs (light settings): from 8 s (2 atoms, 11×11×11 k-mesh) to 52 s (4 atoms, 256 k-points, spin-polarised) on 16 vCPUs, summing to 7.4 min.", "The learned potential PET-OMat, finite-difference Hessian to precondition DFT's relaxation, 3 runs (2 atoms): 7 to 10 s each on 4 vCPUs (Intel Xeon), summing to 26 s.", "VASP, PBE relaxation, 3 runs (2 atoms): from 24 s (15×15×15 k-mesh, spin-polarised, 1 step) to 55 s (12×12×12 k-mesh, spin-polarised, 3 steps) on 16 vCPUs, summing to 2.0 min.", "VASP, PBE single point with band energies (2 atoms, 15×15×15 k-mesh, bands at 132 k-points, spin-polarised): 32 s on 16 vCPUs (AMD EPYC).", "Together these used 2.7 vCPU-hours."]}}